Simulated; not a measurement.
{"formula": "KVOF3", "space_group": "Pnma", "property": "magnetic ground state among collinear orders", "method": {"name": "r²SCAN+U (U = 1 eV on V)", "program": "dft", "known_error": "On oxides and halides with a U in our tests, it told rightly whether a magnet has a net moment or is an antiferromagnet in 158 of 184, missed measured ordered moments by 0.3 μB on average, and gave an order to 10 of 11 that really have none. Its competing phases and elements may have used any of our builds. Put on one zero, their energies agreed within 0.13 meV per atom in nine of ten, but about one magnetic run in fifty ended in another state."}, "notes": ["The moments are spins alone, and a site's is that within a sphere whose radius is about 0.4 of its atom's shortest bond.", "In our tests on five chlorides and bromides, the gap in r²SCAN with a U was up to 1.5 eV too narrow. We have tested no fluoride, whose gap may be several eV too narrow.", "A U can give moments to a compound with one d electron that really has none, as it does the metal SrVO₃, and VO₂, whose ions really pair."], "caution": "Some of these results are doubtful; see the notes after them.", "structure": {"cell": {"a": 7.185, "b": 7.531, "c": 13.127}, "sites": [["K", "4c", 0.0895, 0.25, 0.1036], ["K", "4c", 0.3259, 0.25, 0.6419], ["V", "8d", 0.135, 0.0038, 0.3953], ["O", "8d", 0.1217, 0.038, 0.2755], ["F", "4c", 0.2, 0.25, 0.4385], ["F", "4c", 0.4304, 0.25, 0.8911], ["F", "8d", 0.1159, 0.0541, 0.9185], ["F", "8d", 0.1229, 0.5372, 0.5615]], "relaxed_in": "r²SCAN+U (U = 1 eV on V)", "starting_structure": "a calculated one from the Materials Project"}, "values": {"magnetic_order": "antiferromagnetic", "kind_of_order_is_decided_in_this_method": true, "net_moment_μB_per_formula_unit": 0.0, "site_moments_μB": {"V": [0.73, -0.73], "O": [0.12, -0.12]}, "list_of_orders": [{"order": "the ground state's order (spins opposed in none of the V–V pairs at 3.36 Å, all at 3.71 Å, all at 3.82 Å and all at 5.24 Å)", "energy_meV_per_magnetic_atom": -1.3}, {"order": "spins opposed in none of the V–V pairs at 3.36 Å, all at 3.71 Å, all at 3.82 Å and half at 5.24 Å", "energy_meV_per_magnetic_atom": -1.3}, {"order": "spins opposed in none of the V–V pairs at 3.36 Å, all at 3.71 Å, all at 3.82 Å and none at 5.24 Å", "energy_meV_per_magnetic_atom": -1.3}, {"order": "spins opposed in half of the V–V pairs at 3.36 Å, all at 3.71 Å, all at 3.82 Å and half at 5.24 Å", "energy_meV_per_magnetic_atom": -1.1}, {"order": "parallel spins", "energy_meV_per_magnetic_atom": 0}]}, "ground_state": {"method": "r²SCAN+U", "program": "dft", "energy_above_hull_meV_per_atom": 0}, "notes_on_the_results": {"notes": ["By their coarse meshes of k-points, the list's energies can be several meV off.", "Spins are parallel out to 3.36 Å, and opposed in all of the V–V pairs at 3.71 Å and in all at 3.82 Å. The spins form (011) layers 1.3 to 1.9 Å apart, two up and two down. The pairs that F bridges at over 140° are V–F–V at 3.82 Å (152°), all opposed.", "This is the lowest state found from 35 collinear starts. The list's distances and energies, per V, are from rougher runs with fewer k-points, on the structure relaxed from parallel spins. With the full k-points, and relaxed only where that promised a gain, this state lies 1.3 meV per V below parallel spins. Relaxing this order promised next to no gain, so its structure is the one to which the parallel start relaxed. The list leaves out further states, from −0.9 up.", "The electrons with a U may settle in several states, and this is the lowest that a search found in this cell."]}}